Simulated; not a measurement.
{"film": "amorphous Zn₂SiO₄", "guest": "Rh", "method": "Plane-wave PAW DFT in our DFT code, at Γ, in fixed periodic cells with one added atom of the guest. Many starts were proposed by a learned potential, and r²SCAN found every structure here, with a cutoff of 330 eV, coarse grids and a held total spin. Energies are single points at those structures, with a free spin and the program's search for lower electronic states, in r²SCAN, r²SCAN+rVV10 and PBEsol at 570 eV, and in HSE06 and DD-PBE0 at 510 eV. (The cutoffs are smooth, and the program's warnings quote their upper ends, 10% higher.) Another method may prefer another site, spin or path than r²SCAN's. DD-PBE0 is PBE0 with 1/ε∞ of exact exchange, here 0.32. A full shell with a wide gap was tested for a magnetic state only in r²SCAN. There is no spin–orbit coupling, and no thermal or zero-point term. A cell's highest filled and lowest empty Kohn–Sham levels are given where they lie at the guest, shifted for its images, which can put them outside the gap.", "cells": "The film is modelled by 5 periodic cells, with no surface, which were chosen from 8 for a low energy and a wide gap. They were quenched from the melt, with springs to keep hot anions from pairing: 5 by the learned potential NEP89, under 1 GPa, at a median of about 8 K/ps. The learned potential PET-MAD-S 1.6 then annealed each briefly and kept whichever of 320 or more local disturbances lowered it, and r²SCAN+rVV10 relaxed it to zero stress. This record uses 2 of them.", "check_against_measurements": "We found no measured energy of solution or charge level to check these against. Ten ions' bonds in silica, two silicate glasses and As₂Se₃ were a mean of 3.7% from those in X-ray absorption, and mostly too long, which missed our mark of 3%. The measured ions have compensating charges nearby, which these lack, and six are in a glass of another composition.", "known_errors": "Cells scatter by a median 0.14 eV, and in 10 trials another seed's first search moved the stablest energy by a mean of 0.15 eV (each about 6% of a typical one), and at worst by 0.65 eV. In cells four times as large, 9 energies at charge +1 moved by a mean of 0.02 eV (about 1%), 16 at +2 by 0.10 eV (2%), and 10 at higher charges by 0.25 eV (5%), and at worst by 0.53 eV. About a tenth of charged sites have a potential that is centred away from the guest, and can be further off. VASP's r²SCAN, at the same structures, differed from 21 energies of solution by a mean of 0.04 eV (1.5%). A search twice as hard found a site over 0.1 eV lower for 16 of 81 charges, and ended that much higher for 3. Real films have rarer and deeper sites, and other defects, than a few small cells do, and their density may differ.", "film_alone": {"atoms_in_a_cell": {"O": 64, "Si": 16, "Zn": 32}, "density_g_per_cm3": 4.56, "r²SCAN_permittivity_at_Γ_as_a_median_of_three_cells": {"static": 9.92, "optical": 3.15}, "gap_at_Γ_eV": {"r²SCAN": 2.85, "r²SCAN+rVV10": 2.79, "PBEsol": 2.27, "HSE06": 4.15, "DD-PBE0": 5.62}}, "definitions": "An energy of solution is that of moving one atom from its own crystal (fcc Rh, relaxed in each semilocal method on a dense mesh), or from the vacuum, to the lowest site found in a cell. Any electrons go to or from the middle of that method's gap. A real contact sets another Fermi level, and each eV higher adds the charge × 1 eV, so a negative energy needn't mean that the metal dissolves. A charge is the whole cell's, and needn't be the guest's oxidation state. Its images are corrected by Kumagai and Oba's scheme. Charges from −1 to +3 were tried. A learned potential relaxed over 100 starts in a cell, in its voids and its bonds, and at each charge r²SCAN relaxed the lowest few and some others. In cell 1 r²SCAN also started from low sites found there for Mo, Ag and Ru. In cell 2 r²SCAN also started from low sites found there for Pt, Ir and W. The guest replaces no atom, so a slow reaction with the film could end lower. A charge has values only if r²SCAN leaves no loose electron, hole or spin in the film in at least half of the cells, though the film's own bonds may take up or give a pair of electrons. A level under 0 or over the gap lies in a band. Two of the film's atoms count as bonded up to 0.33 Å over their covalent radii's sum, unless both are Si, Ge, B or P and they share two or more N, O or C neighbours. A bond is listed as broken or made only if their distance also changes by over 0.5 Å, and a metal's contacts with metals, Si or Ge aren't listed.", "stablest_charge_at_mid-gap": {"r²SCAN": "+1", "r²SCAN+rVV10": "+1", "PBEsol": "+1", "HSE06": "+2", "DD-PBE0": "+2"}, "its_mean_energy_of_solution_eV": {"from_its_crystal": {"r²SCAN": 1.04, "r²SCAN+rVV10": 0.94, "PBEsol": 1.02}, "from_the_free_atom": {"r²SCAN": -4.37, "r²SCAN+rVV10": -4.85, "PBEsol": -5.66, "HSE06": -4.25, "DD-PBE0": -4.43}}, "references'_moments_μB": {"the_free_atom": 3.0}, "mean_charge_levels_over_the_valence_edge_eV": {"r²SCAN": {"+3/+2": 0.85, "+2/+1": 1.35, "+1/−1": 2.66}, "r²SCAN+rVV10": {"+3/+2": 0.85, "+2/+1": 1.32, "+1/−1": 2.65}, "PBEsol": {"+3/+2": 0.83, "+2/+1": 0.96, "+1/−1": 2.46}, "HSE06": {"+3/+2": 1.62, "+2/+1": 2.38, "+1/−1": 3.74}, "DD-PBE0": {"+3/+2": 2.35, "+2/+1": 3.34, "+1/−1": 4.63}}, "methods_agree_on": {"the_stablest_charge": false, "the_sign_from_its_crystal": true, "the_sign_from_the_free_atom": true}, "by_charge": {"−1": {"mean_from_its_crystal_eV": {"r²SCAN": 3.51, "r²SCAN+rVV10": 3.45, "PBEsol": 3.67}, "mean_from_the_free_atom_eV": {"r²SCAN": -1.89, "r²SCAN+rVV10": -2.33, "PBEsol": -3.0, "HSE06": -0.61, "DD-PBE0": -0.25}, "r²SCAN_lowest_sites": {"cell 1": {"from_its_crystal_eV": 3.47, "charge_correction_in_that_eV": 0.13, "film's_bonds_changed": {"broken": {"Zn–O": 6}, "made": {"Zn–O": 4}}, "neighbours_Å": "O 1.99, O 2.02, Zn 2.46, Zn 2.48, Zn 2.57, Zn 2.57", "guest's_Bader_charge_e": -0.05, "cell's_moment_μB": 0, "highest_filled_level": {"over_the_film's_valence_edge_eV": 1.85, "share_on_the_guest": 0.71}, "atoms_within_3.6_Å_of_the_guest_xyz": "O 1.63 0.88 0.74; O -1.77 -0.79 -0.56; Zn -0.48 -0.67 -2.31; Zn -0.43 -1.53 1.90; Zn 2.39 -0.42 -0.82; Zn -2.20 1.26 -0.41; Si 1.56 2.31 0.01; O -1.55 1.70 1.84; O 0.17 3.07 -0.17; Si -2.16 -2.34 -0.81; O 2.37 -2.34 -0.37; O 2.17 2.08 -1.50; O -2.15 -0.74 2.55; O -0.90 -3.38 -0.76"}, "cell 2": {"from_its_crystal_eV": 3.56, "charge_correction_in_that_eV": 0.23, "film's_bonds_changed": {"broken": {"Zn–O": 19}, "made": {"Zn–O": 11}}, "neighbours_Å": "O 2.09, O 2.15, Zn 2.35, Zn 2.38, Zn 3.12", "guest's_Bader_charge_e": -0.13, "cell's_moment_μB": 0, "highest_filled_level": {"over_the_film's_valence_edge_eV": 2.44, "share_on_the_guest": 0.82}, "atoms_within_3.6_Å_of_the_guest_xyz": "O -0.30 -1.84 -0.94; O 0.30 2.02 0.65; Zn -1.88 0.22 -1.39; Zn 1.61 0.81 -1.56; Si 0.84 1.67 2.14; Zn -1.64 2.25 0.56; O -0.26 0.77 2.96; Zn -1.82 -0.27 2.52; O 2.22 0.80 2.13; O -2.82 0.86 1.34; O 0.98 -2.55 1.83; Zn 2.43 -1.22 1.97; O 2.46 -0.89 -2.13; Zn 0.94 -2.03 -2.53; Si -1.14 -3.22 -0.89; O 3.45 -0.82 0.37"}}}, "0": {"mean_from_its_crystal_eV": {"r²SCAN+rVV10": 2.43, "PBEsol": 2.94}, "mean_from_the_free_atom_eV": {"r²SCAN": -2.89, "r²SCAN+rVV10": -3.35, "PBEsol": -3.73, "HSE06": -2.07, "DD-PBE0": -1.95}, "r²SCAN_lowest_sites": {"cell 1": {"from_its_crystal_eV": 2.41, "film's_bonds_changed": "none", "neighbours_Å": "O 2.09, O 2.15, Zn 2.38, O 2.60", "guest's_Bader_charge_e": 0.27, "cell's_moment_μB": 1.0, "guest's_Hirshfeld_moment_μB": 0.89, "highest_filled_level": {"over_the_film's_valence_edge_eV": 1.64, "share_on_the_guest": 0.8}}, "cell 2": {"film's_bonds_changed": {"broken": {"Zn–O": 19}, "made": {"Zn–O": 12}}, "neighbours_Å": "O 2.00, O 2.07, Zn 2.42, Zn 2.46", "guest's_Bader_charge_e": 0.25, "cell's_moment_μB": 1.0, "guest's_Hirshfeld_moment_μB": 0.89, "highest_filled_level": {"over_the_film's_valence_edge_eV": 1.43, "share_on_the_guest": 0.78}, "lowest_empty_level": {"over_the_film's_valence_edge_eV": 2.34, "share_on_the_guest": 0.8}}}}, "+1": {"mean_from_its_crystal_eV": {"r²SCAN": 1.04, "r²SCAN+rVV10": 0.94, "PBEsol": 1.02}, "mean_from_the_free_atom_eV": {"r²SCAN": -4.37, "r²SCAN+rVV10": -4.85, "PBEsol": -5.66, "HSE06": -3.94, "DD-PBE0": -3.9}, "r²SCAN_lowest_sites": {"cell 1": {"from_its_crystal_eV": 1.26, "charge_correction_in_that_eV": 0.1, "film's_bonds_changed": {"broken": {"Zn–O": 4, "Si–O": 1}, "made": {"Zn–O": 7, "Si–O": 1}}, "neighbours_Å": "O 2.05, O 2.07, O 2.12, O 2.15, Zn 2.48, Zn 2.50", "guest's_Bader_charge_e": 0.63, "cell's_moment_μB": 0, "highest_filled_level": {"over_the_film's_valence_edge_eV": 0.64, "share_on_the_guest": 0.72}}, "cell 2": {"from_its_crystal_eV": 0.81, "charge_correction_in_that_eV": 0.05, "film's_bonds_changed": {"broken": {"Zn–O": 17, "Si–O": 1}, "made": {"Zn–O": 15, "Si–O": 2}}, "neighbours_Å": "O 2.01, O 2.05, O 2.08, O 2.14, Zn 2.49, Zn 2.72", "guest's_Bader_charge_e": 0.59, "cell's_moment_μB": 0, "highest_filled_level": {"over_the_film's_valence_edge_eV": 1.41, "share_on_the_guest": 0.7}, "atoms_within_3.6_Å_of_the_guest_xyz": "O 1.86 -0.70 -0.28; O -1.86 0.85 -0.07; O 0.24 0.89 1.87; O 0.04 -0.78 -1.99; Zn -1.57 -1.59 -1.10; Zn -0.60 -2.30 1.33; Si 1.62 -1.47 -1.84; Zn 2.64 1.09 -0.06; Si -1.80 2.46 -0.22; O -0.70 2.79 -1.37; Si -0.63 0.42 3.17; Zn -3.03 0.04 1.21; O -0.69 -3.20 -0.52; Zn 0.88 2.81 1.62; O 2.00 2.93 -0.01; O -2.56 -1.91 1.60; O -0.31 -1.18 3.37; O -1.25 3.16 1.16"}}}, "+2": {"mean_from_its_crystal_eV": {"r²SCAN": 1.11, "r²SCAN+rVV10": 1.0, "PBEsol": 1.19}, "mean_from_the_free_atom_eV": {"r²SCAN": -4.3, "r²SCAN+rVV10": -4.79, "PBEsol": -5.48, "HSE06": -4.25, "DD-PBE0": -4.43}, "r²SCAN_lowest_sites": {"cell 1": {"from_its_crystal_eV": 1.54, "charge_correction_in_that_eV": 0.45, "film's_bonds_changed": {"broken": {"Zn–O": 22}, "made": {"Zn–O": 19}}, "guest's_Bader_charge_e": 1.1, "cell's_moment_μB": 1.0, "guest's_Hirshfeld_moment_μB": 0.81, "highest_filled_level": {"over_the_film's_valence_edge_eV": 1.03, "share_on_the_guest": 0.63}}, "cell 2": {"from_its_crystal_eV": 0.67, "charge_correction_in_that_eV": 0.4, "film's_bonds_changed": {"broken": {"Zn–O": 17, "Si–O": 1}, "made": {"Zn–O": 14, "Si–O": 2}}, "neighbours_Å": "O 1.90, O 2.00, O 2.05, O 2.13, Zn 2.56", "guest's_Bader_charge_e": 0.93, "cell's_moment_μB": 1.0, "guest's_Hirshfeld_moment_μB": 0.77, "highest_filled_level": {"over_the_film's_valence_edge_eV": 0.38, "share_on_the_guest": 0.64}, "lowest_empty_level": {"over_the_film's_valence_edge_eV": 1.48, "share_on_the_guest": 0.69}, "atoms_within_3.6_Å_of_the_guest_xyz": "O 1.77 -0.62 -0.29; O -1.85 0.76 -0.08; O 0.24 0.80 1.88; O -0.02 -0.84 -1.96; Zn -1.59 -1.69 -1.08; Si 1.58 -1.51 -1.85; Zn 2.70 1.12 0.00; Si -1.80 2.39 -0.20; O -0.70 2.73 -1.33; Si -0.65 0.33 3.19; Zn -3.08 0.01 1.23; Zn 0.88 2.75 1.69; O -0.74 -3.25 -0.38; Zn -0.88 -2.87 1.63; O -1.26 3.05 1.21; O 1.98 2.91 0.05"}}}, "+3": {"mean_from_its_crystal_eV": {"r²SCAN": 1.68, "r²SCAN+rVV10": 1.55, "PBEsol": 1.5}, "mean_from_the_free_atom_eV": {"r²SCAN": -3.72, "r²SCAN+rVV10": -4.24, "PBEsol": -5.17, "HSE06": -3.79, "DD-PBE0": -3.97}, "r²SCAN_lowest_sites": {"cell 1": {"from_its_crystal_eV": 1.57, "charge_correction_in_that_eV": 1.27, "film's_bonds_changed": {"broken": {"Zn–O": 21}, "made": {"Zn–O": 18}}, "neighbours_Å": "O 2.02, O 2.03, O 2.04, O 2.05, O 2.08, O 2.17", "guest's_Bader_charge_e": 1.44, "cell's_moment_μB": 0, "highest_filled_level": {"over_the_film's_valence_edge_eV": -0.61, "share_on_the_guest": 0.63}, "atoms_within_3.6_Å_of_the_guest_xyz": "O -0.31 -1.96 0.37; O 0.11 2.00 -0.33; O -1.54 -0.37 -1.28; O 1.06 -0.64 -1.64; O -1.01 0.66 1.70; O 1.51 0.49 1.48; Si 0.35 1.09 2.50; Zn -1.37 -2.38 -1.34; Si -1.88 0.77 -2.38; Zn 1.17 0.83 -2.92; Si 2.34 -1.66 -1.60; Si -0.83 -2.66 1.75; Zn -1.67 2.91 0.01; Si 1.06 3.00 -1.17; O 3.21 -1.17 -0.32; Zn 3.05 -0.81 1.52; O -2.47 2.05 -1.54"}, "cell 2": {"from_its_crystal_eV": 1.8, "charge_correction_in_that_eV": 1.08, "film's_bonds_changed": {"broken": {"Zn–O": 17, "Si–O": 1}, "made": {"Zn–O": 14, "Si–O": 2}}, "neighbours_Å": "O 1.82, O 1.95, O 1.98, O 2.15", "guest's_Bader_charge_e": 1.23, "cell's_moment_μB": 2.0, "guest's_Hirshfeld_moment_μB": 1.26, "lowest_empty_level": {"over_the_film's_valence_edge_eV": 0.22, "share_on_the_guest": 0.59}, "atoms_within_3.6_Å_of_the_guest_xyz": "O 1.69 -0.63 -0.25; O -1.82 0.70 -0.14; O 0.18 0.78 1.81; O -0.10 -0.83 -1.98; Zn -1.69 -1.78 -1.38; Si 1.46 -1.56 -2.00; Zn 2.70 1.19 -0.03; Si -1.83 2.35 -0.30; O -0.75 2.68 -1.44; Si -0.74 0.32 3.13; Zn 0.81 2.79 1.62; Zn -3.17 -0.03 1.12; O -0.85 -3.25 -0.49; O -1.31 2.99 1.12; Zn -1.01 -2.94 1.51; O 1.89 2.92 -0.03"}}}}, "doubts": ["Some of these results are doubtful; see the notes after them."], "notes_on_the_results": {"doubts": ["At charge −1 in cell 2, the film ends 0.56 eV lower in r²SCAN once the guest is taken out again, and that gain isn't counted.", "At charge 0 in cell 2, the film ends 0.56 eV lower in r²SCAN once the guest is taken out again, and that gain isn't counted."]}, "run_times": ["the guest's starting places, by geometry alone, 2 runs: 14 to 15 s each on 4 vCPUs (Intel Xeon).", "relaxations with a learned potential, and not DFT, 20 runs (113 atoms): 7 to 20 s each on one shared H100.", "relaxations at each charge, in r²SCAN at the searches' cutoff, in our DFT code, 2 runs (113 atoms): 272 to 274 s each on one H100.", "relaxations at each charge, in r²SCAN at the searches' cutoff, in our DFT code, 11 runs (113 atoms): 278 to 2,843 s each on 4 vCPUs (AMD EPYC 9755).", "relaxations of the film with the guest taken out, in r²SCAN at the searches' cutoff, in our DFT code, 8 runs (112 atoms): 184 to 795 s each on 4 vCPUs (AMD EPYC 9755).", "single points in r²SCAN, with the search for lower states, in our DFT code, 8 runs (112 atoms): 53 to 375 s each on 8 vCPUs (AMD EPYC 9755).", "single points in r²SCAN, then r²SCAN+rVV10, then PBEsol, with the search for lower states, in our DFT code, 12 runs (112 to 113 atoms): 65 to 407 s each on 8 vCPUs (AMD EPYC, AMD EPYC 9755).", "single points in HSE06, then DD-PBE0, with the search for lower states, in our DFT code, 2 runs (112 atoms): 13 to 15 s each on one H200.", "single points in HSE06, then DD-PBE0, with the search for lower states, in our DFT code, 10 runs (113 atoms): 29 to 49 s each on one H100.", "the free atom in r²SCAN, in our DFT code (1 atoms): 34 s on 8 vCPUs (AMD EPYC).", "the free atom in r²SCAN+rVV10, in our DFT code (1 atoms): 91 s on 8 vCPUs (Intel Xeon).", "the free atom in PBEsol, in our DFT code (1 atoms): 21 s on 8 vCPUs (AMD EPYC).", "the free atom in HSE06, in our DFT code (1 atoms): 59 s on 8 vCPUs (Intel Xeon).", "the free atom in DD-PBE0, in our DFT code (1 atoms): 61 s on 8 vCPUs (Intel Xeon).", "the guest's own crystal, relaxed in r²SCAN, in our DFT code (1 atoms): 12 s on 8 vCPUs (AMD EPYC).", "the guest's own crystal, relaxed in r²SCAN+rVV10, in our DFT code (1 atoms): 25 s on 8 vCPUs (Intel Xeon).", "the guest's own crystal, relaxed in PBEsol, in our DFT code (1 atoms): 13 s on 8 vCPUs (AMD EPYC)."]}